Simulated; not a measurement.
{"material": "V₃Pd on BP(001)", "family": "metallic compounds on III–V and II–VI semiconductors", "design": {"semiconductor": "BP", "face": "(001)", "contact": "V3Pd"}, "name": "V₃Pd on BP(001)", "semiconductor": "BP", "semiconductor_face": "(001)", "contact": "V3Pd", "contact_structure": "relaxed from COD 1523039", "contact_space_group": "Pm-3n", "spin": "none, so any magnetic order is left out", "terminating_element": null, "segregated_element": null, "method": "Periodic cells of alternating semiconductor and contact, each with two interfaces and its own orientation of the contact, which takes the strain. The learned potential PET-MAD chose each cell's endings and arrangement. Our DFT code then relaxed all but the semiconductor's middle in r²SCAN (PAW, 480 eV). A barrier joins r²SCAN's Fermi level to the bulk's HSE06 band edges through the electrostatic potential in that middle, with spin–orbit coupling in the valence edge. It and the interface energy are means of the cell's two interfaces. The interface energy is against the bulk semiconductor and the strained contact, whose strain energy is the learned potential's, at the chemical potentials given, which are in the middle of any range that is left free, and against the pure element for any added atoms. That with no reservoir has each cell at the potentials that favour it least, of those that the two crystals allow. A relaxation has settled once its forces are under 0.12 eV/Å and the next step promises under 0.03 eV, or once they are under 0.35 eV/Å and two steps have gained under 0.03 eV.", "check_against_measurements": {"summary": "This method failed its comparison with measurements on such contacts. Against 47 published barriers of cleanly laid contacts on III–V crystals, nearly all pure metals and two on an antimony-covered face, it was 0.30 eV off (root mean square), and 0.19 eV too low on average. The difference between two contacts on one crystal was 0.22 eV off, which is worse than the 0.17 eV of predicting none, though the difference between two semiconductors under one metal did beat that. These compounds, the ordered alloys and interface energies are unchecked. So these values are this method's, and aren't known to be a real contact's.", "properties": {}}, "notes": ["with one cell, the barrier is that of the arrangement found, and another search could give a different one", "every interface is clean and at 0 K; the search lets the outer 3 to 4 Å of each crystal mix, which for a reactive metal can take up most or all of the contact, as that may be only 11 Å thick", "the search is short and can miss the lowest arrangement, and the barriers have no image lowering or band bending", "the k-mesh is shifted to leave out the zone's centre, so states at a band's very edge aren't sampled; a negative barrier means that the Fermi level lies in the band, and its size is rough", "VASP supplied the band edges' small steps from the k-mesh to the true extrema, and the spin–orbit shift"], "caution": "Some of these results are doubtful; see the notes after them.", "electron_barrier_eV": 0.92, "hole_barrier_eV": 1.03, "hse06_band_gap_eV": 1.95, "interface_energy_J_per_m2": 0.96, "interface_energy_with_no_reservoir_J_per_m2": 1.3, "values_are": "means over the cells", "cells_without_a_result": 0, "barrier_standard_error_eV": 0.29, "barrier_standard_error_is": "from the difference between a cell's two interfaces", "chemical_potentials_against_the_elements_eV": {"B": -0.48, "P": -0.48, "V": -0.09, "Pd": -0.28}, "cells": [{"contact_face": "(110)", "contact_strains_percent": [0.5, -5.2], "area_angstrom2": 61.6, "formula": "B54P59Pd16V50", "electron_barrier_eV": 0.92, "hole_barrier_eV": 1.03, "interface_energy_J_per_m2": 0.96, "rough_electron_barriers_at_the_semiconductors_upper_and_lower_faces_from_the_field_in_its_middle_eV": [0.63, 1.2], "k_mesh": [4, 4, 1], "largest_force_eV_per_angstrom": 0.073, "relaxation_settled": true, "thickest_mixed_layer_angstrom": 1.2, "contact_atoms": 66, "contact_atoms_over_3.6_angstrom_from_the_semiconductors": 41, "structure_from_the_learned_potential": {"lattice_angstrom": [[6.409, 0.0, 0.0], [0.0, 9.614, 0.0], [-1.419, -4.388, 36.259]], "species": ["V", "V", "V", "V", "V", "V", "V", "V", "V", "V", "V", "V", "P", "Pd", "Pd", "Pd", "Pd", "P", "P", "P", "P", "P", "P", "B", "B", "B", "B", "B", "B", "P", "P", "P", "P", "P", "P", "B", "B", "B", "B", "B", "B", "P", "P", "P", "P", "P", "P", "B", "B", "B", "B", "B", "B", "P", "P", "P", "P", "P", "P", "B", "B", "B", "B", "B", "B", "P", "P", "P", "P", "P", "P", "B", "B", "B", "B", "B", "B", "P", "P", "P", "P", "P", "P", "B", "B", "B", "B", "B", "B", "P", "P", "P", "P", "P", "P", "B", "B", "B", "B", "B", "B", "P", "P", "P", "P", "P", "P", "B", "B", "B", "B", "B", "B", "P", "P", "P", "P", "P", "P", "B", "B", "B", "B", "B", "B", "V", "V", "P", "P", "P", "P", "V", "V", "V", "V", "V", "V", "V", "V", "V", "V", "V", "V", "Pd", "Pd", "Pd", "Pd", "V", "V", "V", "V", "V", "V", "V", "V", "V", "V", "V", "V", "Pd", "Pd", "Pd", "Pd", "V", "V", "V", "V", "V", "V", "V", "V", "V", "V", "V", "V", "Pd", "Pd", "Pd", "Pd"], "cartesian_positions_angstrom": [[0.638, 0.402, -14.728], [5.55, 2.784, -14.633], [0.686, 5.2, -14.472], [5.525, 7.582, -14.451], [3.035, 1.575, -13.85], [3.102, 3.995, -13.854], [3.126, 6.397, -13.789], [3.053, 8.795, -13.763], [5.433, 5.236, -12.802], [5.359, 0.342, -12.786], [0.929, 2.692, -12.744], [0.925, 7.659, -12.644], [1.288, 0.337, -12.498], [4.736, 2.81, -12.171], [1.648, 5.155, -11.898], [4.631, 7.575, -11.871], [2.821, 1.316, -11.158], [4.834, 9.458, -10.395], [1.604, 3.34, -10.346], [1.581, 6.657, -10.127], [1.562, 9.012, -10.135], [4.824, 6.066, -10.11], [4.822, 3.771, -10.119], [3.253, 9.523, -9.16], [6.369, 9.528, -9.134], [3.181, 3.311, -9.12], [0.037, 3.292, -9.114], [3.206, 6.396, -9.019], [6.404, 6.397, -8.99], [0.003, 1.601, -8.063], [3.213, 1.606, -8.051], [3.252, 7.998, -7.912], [6.359, 8.001, -7.892], [3.154, 4.819, -7.877], [0.054, 4.808, -7.872], [1.606, 1.606, -6.882], [4.811, 1.594, -6.877], [1.604, 8.013, -6.809], [4.807, 4.808, -6.793], [4.802, 8.014, -6.744], [1.605, 4.81, -6.724], [1.605, 3.18, -5.672], [1.604, 6.423, -5.641], [1.605, 0.016, -5.698], [4.808, 3.187, -5.693], [4.806, 6.403, -5.643], [4.806, 0.021, -5.675], [3.202, 0.011, -4.543], [3.209, 3.192, -4.541], [3.205, 6.412, -4.516], [6.413, 0.01, -4.545], [6.408, 3.193, -4.541], [6.41, 6.413, -4.517], [3.205, 1.602, -3.399], [3.205, 4.807, -3.399], [3.205, 8.012, -3.399], [6.409, 1.602, -3.399], [6.409, 4.807, -3.399], [6.409, 8.012, -3.399], [4.807, 8.012, -2.266], [4.807, 1.602, -2.266], [4.807, 4.807, -2.266], [1.602, 8.012, -2.266], [1.602, 1.602, -2.266], [1.602, 4.807, -2.266], [4.807, 9.614, -1.133], [4.807, 3.205, -1.133], [4.807, 6.409, -1.133], [1.602, 9.614, -1.133], [1.602, 3.205, -1.133], [1.602, 6.409, -1.133], [0.0, 6.409, 0.0], [0.0, 0.0, 0.0], [0.0, 3.205, 0.0], [3.205, 6.409, 0.0], [3.205, 0.0, 0.0], [3.205, 3.205, 0.0], [0.0, 8.012, 1.133], [0.0, 1.602, 1.133], [0.0, 4.807, 1.133], [3.205, 8.012, 1.133], [3.205, 1.602, 1.133], [3.205, 4.807, 1.133], [1.602, 4.807, 2.266], [1.602, 8.012, 2.266], [1.602, 1.602, 2.266], [4.807, 4.807, 2.266], [4.807, 8.012, 2.266], [4.807, 1.602, 2.266], [1.602, 6.409, 3.399], [1.602, 0.0, 3.399], [1.602, 3.205, 3.399], [4.807, 6.409, 3.399], [4.807, 0.0, 3.399], [4.807, 3.205, 3.399], [3.207, 3.204, 4.55], [3.2, 6.412, 4.526], [3.2, -0.003, 4.526], [-0.0, 3.204, 4.543], [0.003, 6.418, 4.527], [0.003, -0.008, 4.527], [3.187, 4.829, 5.678], [3.194, 8.01, 5.653], [3.186, 1.579, 5.679], [0.015, 4.83, 5.664], [0.015, 8.011, 5.673], [0.014, 1.579, 5.666], [4.816, 4.884, 6.76], [4.792, 8.011, 6.762], [4.813, 1.525, 6.764], [1.625, 8.011, 6.802], [1.587, 1.58, 6.841], [1.587, 4.828, 6.84], [4.802, 3.206, 7.778], [1.538, 3.203, 7.977], [1.625, 9.582, 7.993], [1.627, 6.439, 7.991], [4.823, 6.477, 7.998], [4.82, 9.541, 8.0], [3.218, 3.213, 8.908], [6.273, 3.203, 9.004], [0.034, 9.285, 9.088], [0.037, 6.736, 9.088], [3.228, 9.597, 9.144], [3.231, 6.427, 9.142], [4.737, 1.714, 9.763], [4.733, 4.689, 9.767], [3.187, 8.001, 10.496], [0.188, 5.661, 10.762], [0.185, 0.732, 10.765], [3.178, 3.185, 10.866], [0.683, 3.198, 11.001], [0.694, 8.001, 11.038], [2.588, 5.571, 11.152], [2.587, 0.802, 11.163], [4.835, 9.181, 12.048], [4.833, 6.814, 12.047], [4.899, 4.41, 12.152], [4.895, 1.966, 12.16], [2.476, 8.001, 12.86], [0.88, 5.61, 13.023], [0.882, 0.777, 13.024], [2.445, 3.194, 13.079], [0.058, 7.999, 13.766], [3.279, 5.614, 13.831], [3.281, 0.769, 13.842], [0.068, 3.193, 13.857], [5.702, 5.613, 14.704], [5.709, 0.776, 14.714], [4.047, 3.195, 14.75], [4.055, 8.002, 14.668], [1.678, 1.983, 15.596], [1.665, 6.815, 15.557], [1.679, 4.407, 15.597], [1.66, 9.19, 15.557], [4.056, 5.6, 16.414], [4.054, 0.797, 16.439], [5.701, 3.195, 16.427], [5.702, 8.008, 16.4], [3.274, 3.196, 17.333], [3.273, 8.007, 17.282], [0.063, 5.602, 17.299], [0.076, 0.796, 17.318], [2.487, 5.608, 18.196], [2.502, 0.793, 18.195], [0.856, 3.196, 18.228], [0.854, 8.012, 18.185], [4.888, 2.002, 19.065], [4.857, 6.806, 19.016], [4.862, 4.386, 19.046], [4.879, 9.224, 19.029], [0.841, 5.602, 19.862], [0.844, 0.818, 19.931], [2.51, 3.191, 19.942], [2.529, 8.015, 19.9], [0.049, 3.205, 20.828], [0.064, 8.03, 20.746], [3.239, 5.591, 20.789], [3.319, 0.802, 20.79]]}, "structure_relaxed_in_r2scan": {"lattice_angstrom": [[6.409, 0.0, 0.0], [0.0, 9.614, 0.0], [-1.387, -4.4, 36.276]], "species": ["V", "V", "V", "V", "V", "V", "V", "V", "V", "V", "V", "V", "P", "Pd", "Pd", "Pd", "Pd", "P", "P", "P", "P", "P", "P", "B", "B", "B", "B", "B", "B", "P", "P", "P", "P", "P", "P", "B", "B", "B", "B", "B", "B", "P", "P", "P", "P", "P", "P", "B", "B", "B", "B", "B", "B", "P", "P", "P", "P", "P", "P", "B", "B", "B", "B", "B", "B", "P", "P", "P", "P", "P", "P", "B", "B", "B", "B", "B", "B", "P", "P", "P", "P", "P", "P", "B", "B", "B", "B", "B", "B", "P", "P", "P", "P", "P", "P", "B", "B", "B", "B", "B", "B", "P", "P", "P", "P", "P", "P", "B", "B", "B", "B", "B", "B", "P", "P", "P", "P", "P", "P", "B", "B", "B", "B", "B", "B", "V", "V", "P", "P", "P", "P", "V", "V", "V", "V", "V", "V", "V", "V", "V", "V", "V", "V", "Pd", "Pd", "Pd", "Pd", "V", "V", "V", "V", "V", "V", "V", "V", "V", "V", "V", "V", "Pd", "Pd", "Pd", "Pd", "V", "V", "V", "V", "V", "V", "V", "V", "V", "V", "V", "V", "Pd", "Pd", "Pd", "Pd"], "cartesian_positions_angstrom": [[0.679, 0.416, -14.755], [5.524, 2.775, -14.645], [0.7, 5.172, -14.52], [5.507, 7.577, -14.422], [2.995, 1.592, -13.854], [3.07, 4.02, -13.841], [3.111, 6.385, -13.766], [3.048, 8.799, -13.716], [5.376, 5.26, -12.821], [5.278, 0.352, -12.782], [0.893, 2.68, -12.794], [0.866, 7.642, -12.668], [1.213, 0.32, -12.468], [4.7, 2.836, -12.22], [1.597, 5.164, -11.933], [4.604, 7.564, -11.864], [2.816, 1.278, -11.23], [4.849, 9.472, -10.383], [1.594, 3.32, -10.349], [1.581, 6.664, -10.127], [1.556, 9.056, -10.141], [4.836, 6.063, -10.095], [4.834, 3.749, -10.137], [3.252, 9.526, -9.152], [6.378, 9.538, -9.127], [3.18, 3.304, -9.132], [0.044, 3.28, -9.12], [3.208, 6.399, -9.026], [6.416, 6.398, -8.99], [0.002, 1.604, -8.05], [3.208, 1.608, -8.048], [3.257, 7.994, -7.913], [6.369, 8.001, -7.896], [3.158, 4.819, -7.888], [0.061, 4.806, -7.88], [1.604, 1.607, -6.877], [4.811, 1.596, -6.875], [1.609, 8.009, -6.807], [4.813, 4.809, -6.798], [4.808, 8.01, -6.748], [1.609, 4.809, -6.728], [1.606, 3.182, -5.672], [1.607, 6.421, -5.642], [1.607, 0.013, -5.7], [4.808, 3.19, -5.695], [4.811, 6.401, -5.646], [4.807, 0.019, -5.678], [3.203, 0.011, -4.543], [3.209, 3.192, -4.54], [3.209, 6.411, -4.518], [6.414, 0.01, -4.545], [6.408, 3.193, -4.541], [6.411, 6.412, -4.517], [3.205, 1.602, -3.399], [3.205, 4.807, -3.399], [3.205, 8.012, -3.399], [6.409, 1.602, -3.399], [6.409, 4.807, -3.399], [6.409, 8.012, -3.399], [4.807, 8.012, -2.266], [4.807, 1.602, -2.266], [4.807, 4.807, -2.266], [1.602, 8.012, -2.266], [1.602, 1.602, -2.266], [1.602, 4.807, -2.266], [4.807, 9.614, -1.133], [4.807, 3.205, -1.133], [4.807, 6.409, -1.133], [1.602, 9.614, -1.133], [1.602, 3.205, -1.133], [1.602, 6.409, -1.133], [0.0, 6.409, 0.0], [0.0, 0.0, 0.0], [0.0, 3.205, 0.0], [3.205, 6.409, 0.0], [3.205, 0.0, 0.0], [3.205, 3.205, 0.0], [0.0, 8.012, 1.133], [0.0, 1.602, 1.133], [0.0, 4.807, 1.133], [3.205, 8.012, 1.133], [3.205, 1.602, 1.133], [3.205, 4.807, 1.133], [1.602, 4.807, 2.266], [1.602, 8.012, 2.266], [1.602, 1.602, 2.266], [4.807, 4.807, 2.266], [4.807, 8.012, 2.266], [4.807, 1.602, 2.266], [1.602, 6.409, 3.399], [1.602, 0.0, 3.399], [1.602, 3.205, 3.399], [4.807, 6.409, 3.399], [4.807, 0.0, 3.399], [4.807, 3.205, 3.399], [3.208, 3.204, 4.551], [3.198, 6.409, 4.526], [3.199, -0.0, 4.527], [-0.005, 3.204, 4.55], [0.001, 6.413, 4.528], [0.001, -0.004, 4.53], [3.183, 4.824, 5.683], [3.189, 8.01, 5.646], [3.183, 1.585, 5.685], [0.007, 4.826, 5.679], [0.011, 8.011, 5.66], [0.006, 1.583, 5.682], [4.8, 4.887, 6.786], [4.794, 8.009, 6.746], [4.799, 1.521, 6.793], [1.61, 8.01, 6.789], [1.589, 1.584, 6.846], [1.588, 4.822, 6.844], [4.807, 3.208, 7.816], [1.556, 3.204, 7.992], [1.61, 9.573, 7.978], [1.61, 6.445, 7.976], [4.794, 6.504, 7.988], [4.793, 9.512, 7.989], [3.217, 3.212, 8.974], [6.299, 3.205, 9.013], [0.016, 9.32, 9.086], [0.018, 6.697, 9.085], [3.195, 9.561, 9.129], [3.196, 6.454, 9.126], [4.786, 1.669, 9.724], [4.788, 4.728, 9.732], [3.197, 8.004, 10.51], [0.255, 5.672, 10.755], [0.255, 0.734, 10.753], [3.314, 3.194, 10.897], [0.707, 3.201, 11.076], [0.699, 8.01, 11.038], [2.642, 5.576, 11.154], [2.643, 0.815, 11.158], [4.872, 9.164, 12.05], [4.865, 6.849, 12.054], [5.0, 4.459, 12.139], [5.004, 1.939, 12.14], [2.511, 8.004, 12.862], [0.879, 5.629, 13.026], [0.875, 0.77, 13.024], [2.497, 3.201, 13.037], [0.076, 8.004, 13.781], [3.307, 5.613, 13.829], [3.308, 0.785, 13.828], [0.114, 3.2, 13.889], [5.724, 5.591, 14.732], [5.729, 0.804, 14.744], [4.065, 3.194, 14.761], [4.056, 8.009, 14.678], [1.716, 1.991, 15.584], [1.684, 6.81, 15.546], [1.721, 4.404, 15.591], [1.68, 9.203, 15.535], [4.081, 5.593, 16.426], [4.07, 0.806, 16.444], [5.723, 3.19, 16.463], [5.722, 8.005, 16.402], [3.29, 3.194, 17.366], [3.29, 8.016, 17.27], [0.095, 5.597, 17.309], [0.106, 0.788, 17.327], [2.523, 5.622, 18.213], [2.532, 0.789, 18.208], [0.866, 3.192, 18.234], [0.865, 7.999, 18.178], [4.915, 1.989, 19.098], [4.871, 6.808, 19.031], [4.892, 4.393, 19.079], [4.892, 9.218, 19.04], [0.867, 5.591, 19.876], [0.866, 0.832, 19.951], [2.544, 3.185, 19.982], [2.562, 8.013, 19.909], [0.078, 3.201, 20.866], [0.093, 8.033, 20.724], [3.278, 5.577, 20.821], [3.333, 0.79, 20.805]]}}], "notes_on_the_results": {"notes": ["in cell 1 the two interfaces together are rich in the semiconductor's anions, as the search could choose among a face's endings and add atoms; a real contact with fewer to draw on could have another barrier", "the search could add or remove atoms at the chemical potentials given, as if from a reservoir, and the interface energy includes what that gained; had the two crystals been their only source, with pure elements left over, the same cells would give 1.30 J/m², or less if those elements reacted in turn"]}, "run_times": ["structure search with the learned potential PET-MAD, 3 runs (118 to 179 atoms): 983 to 1,309 s each on 16 vCPUs (AMD EPYC).", "r²SCAN relaxation in our DFT code (179 atoms): 148 s on 16 vCPUs (AMD EPYC).", "r²SCAN single point in our DFT code (179 atoms): 1,057 s on 16 vCPUs (AMD EPYC)."]}